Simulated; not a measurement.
{"formula": "Mo6PCl17", "space_group": "Imm2", "property": "electric field gradients and quadrupole couplings", "method": {"name": "r²SCAN+U+rVV10 (U = 2.7 eV on Mo)", "program": "dft", "known_error": "In our tests on 74 crystals, none a known magnet or with a U, 83 quadrupole couplings lay typically 10% from the measured ones, but small ones can be far off, and in four salts with nearly degenerate d orbitals Fe's Mössbauer splittings were mostly 1.6 to 3 times too large."}, "notes": ["The gradients are for atoms at rest. Vzz is the tensor's principal value of largest size. A coupling is the size of eQVzz/h, for the isotope's tabulated quadrupole moment Q (Stone, IAEA, INDC(NDS)-0833, 2021). A site's number counts its element's sites in the structure's order.", "The gradients are those of the magnetic state, whose order, uneven filling of the orbitals or slight distortion can give a site a gradient or an asymmetry that the structure's symmetry forbids. Where it makes a site's atoms differ, the largest is given. An NQR line leaves out the hyperfine field of that order, which would split it.", "The remaining notes are on the crystal's structure and ground state.", "r²SCAN+U+rVV10 can choose the wrong magnetic order, or give one to a crystal that really has none."], "caution": "The crystal's structure or ground state is in some doubt; see the notes after the results.", "structure": {"cell": {"a": 7.169, "b": 16.537, "c": 9.834}, "sites": [["Mo", "4c", 0.2549, 0, 0], ["Mo", "4d", 0, 0.0908, 0.4243], ["Mo", "4d", 0, 0.1558, 0.1381], ["P", "2a", 0, 0, 0.1927], ["Cl", "2a", 0, 0, 0.8321], ["Cl", "2b", 0, 0.5, 0.3204], ["Cl", "2b", 0, 0.5, 0.6763], ["Cl", "4c", 0.2368, 0, 0.52], ["Cl", "4d", 0, 0.1733, 0.6129], ["Cl", "4d", 0, 0.2958, 0.1168], ["Cl", "8e", 0.2567, 0.3303, 0.8151], ["Cl", "8e", 0.2538, 0.1476, 0.9739]], "relaxed_in": "r²SCAN+U+rVV10 (U = 2.7 eV on Mo)", "starting_structure": "a guess, made by putting other elements into another crystal's structure, and relaxing or resizing it with learned potentials"}, "values": {"sites": {"Mo1": {"Vzz_1e21_V_per_m2": 2.12, "asymmetry": 0.7, "isotope": "95Mo", "quadrupole_coupling_size_MHz": 1.13, "highest_NQR_line_MHz": 0.313}, "Mo2": {"Vzz_1e21_V_per_m2": 5.29, "asymmetry": 0.31, "isotope": "95Mo", "quadrupole_coupling_size_MHz": 2.81, "highest_NQR_line_MHz": 0.828}, "Mo3": {"Vzz_1e21_V_per_m2": -3.28, "asymmetry": 0.71, "isotope": "95Mo", "quadrupole_coupling_size_MHz": 1.74, "highest_NQR_line_MHz": 0.483}, "P": {"Vzz_1e21_V_per_m2": 2.88, "asymmetry": 0.45}, "Cl1": {"Vzz_1e21_V_per_m2": -14.3, "asymmetry": 0.25, "Vzz_axis": "along b", "isotope": "35Cl", "quadrupole_coupling_size_MHz": 28.3, "highest_NQR_line_MHz": 14.3}, "Cl2": {"Vzz_1e21_V_per_m2": -13.8, "asymmetry": 0.23, "Vzz_axis": "along b", "isotope": "35Cl", "quadrupole_coupling_size_MHz": 27.2, "highest_NQR_line_MHz": 13.7}, "Cl3": {"Vzz_1e21_V_per_m2": -13.1, "asymmetry": 0.29, "Vzz_axis": "along b", "isotope": "35Cl", "quadrupole_coupling_size_MHz": 25.9, "highest_NQR_line_MHz": 13.1}, "Cl4": {"Vzz_1e21_V_per_m2": -13.5, "asymmetry": 0.33, "Vzz_axis": "at 89° to its shortest bond (to Mo)", "isotope": "35Cl", "quadrupole_coupling_size_MHz": 26.7, "highest_NQR_line_MHz": 13.6}, "Cl5": {"Vzz_1e21_V_per_m2": 12.8, "asymmetry": 0.66, "Vzz_axis": "towards a neighbouring Mo", "isotope": "35Cl", "quadrupole_coupling_size_MHz": 25.2, "highest_NQR_line_MHz": 13.5}, "Cl6": {"Vzz_1e21_V_per_m2": 13.5, "asymmetry": 0.62, "Vzz_axis": "along b (towards a neighbouring Mo)", "isotope": "35Cl", "quadrupole_coupling_size_MHz": 26.6, "highest_NQR_line_MHz": 14.1}, "Cl7": {"Vzz_1e21_V_per_m2": -13.4, "asymmetry": 0.32, "Vzz_axis": "at 90° to its shortest bond (to Mo)", "isotope": "35Cl", "quadrupole_coupling_size_MHz": 26.5, "highest_NQR_line_MHz": 13.5}, "Cl8": {"Vzz_1e21_V_per_m2": -13.6, "asymmetry": 0.1, "Vzz_axis": "at 88° to its shortest bond (to Mo)", "isotope": "35Cl", "quadrupole_coupling_size_MHz": 27.0, "highest_NQR_line_MHz": 13.5}}}, "ground_state": {"method": "r²SCAN+U+rVV10", "program": "dft", "energy_above_hull_meV_per_atom": 198, "magnetic_order": "antiferromagnetic"}, "notes_on_the_results": {"notes": ["By Löwdin's projections, Cl1's p orbital along the axis of Vzz holds 1.93 electrons, and the two across it 1.72 each on average; Cl2's p orbital along the axis of Vzz holds 1.93 electrons, and the two across it 1.72 each on average; Cl8's p orbital along the axis of Vzz holds 1.92 electrons, and the two across it 1.71 each on average. These counts move charge from anions to cations, so they compare only between sites with like neighbours, and to about 0.03 electron. In our tests such counts followed large changes of a gradient, but not always those of about 10%.", "The remaining notes are on the crystal's structure and ground state.", "The crystal's relaxation moved far from the starting structure.", "The lowest calculated mixture of competing phases rests on the fitted energy of Mo, with which that metal's compounds are usually off by 0.1 eV for each of its atoms, and seldom by over 0.3. Alloys and other metal-rich compounds of Mo are left out in r²SCAN+U+rVV10, and one of them might lower the mixture.", "In its magnetic order, a distortion shifts atoms by up to 0.01 Å, which is averaged out in the structure that is given.", "The electrons with a U may settle in several states, and this is the lowest that a search found in this cell.", "A U works against bonds between atoms of Mo or W, and favours moments in their place. In this crystal, atoms of Mo or W have moments, and their polyhedra share edges or faces. Not all such neighbours really bond. But if these do, their moments, their couplings and the gap may be false, and a form with shorter bonds may be more stable.", "The gap in r²SCAN+U+rVV10 may be too narrow, but a U on Mo or W can also open a gap in a crystal that is really a metal."]}, "run_times": {"this_property": ["r²SCAN+U+rVV10 single point with electric field gradients (48 atoms, 48 k-points, spin-polarised): 8.1 min on 16 vCPUs (Intel Xeon).", "r²SCAN+U+rVV10 single point (48 atoms, 48 k-points, spin-polarised): 5.3 min on 16 vCPUs (AMD EPYC).", "Together these used 3.6 vCPU-hours."]}}